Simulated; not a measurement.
{"formula": "Mg4Rh2AlSi", "space_group": "P-6m2", "property": "electric field gradients and quadrupole couplings", "method": {"name": "r²SCAN", "program": "dft", "known_error": "In our tests on 74 crystals, 83 quadrupole couplings of various elements lay typically 10% from the measured ones, and within 25% four times in five, though small ones can be far off."}, "notes": ["The gradients are for atoms at rest. Vzz is the tensor's principal value of largest size. A coupling is the size of eQVzz/h, for the isotope's tabulated quadrupole moment Q (Stone, IAEA, INDC(NDS)-0833, 2021). A site's number counts its element's sites in the structure's order."], "structure": {"cell": {"a": 4.209, "c": 8.942}, "sites": [["Mg", "2g", 0, 0, 0.3346], ["Mg", "2h", "1/3", "2/3", 0.1685], ["Rh", "1a", 0, 0, 0], ["Rh", "1d", "1/3", "2/3", 0.5], ["Al", "1e", "2/3", "1/3", 0], ["Si", "1f", "2/3", "1/3", 0.5]], "relaxed_in": "r²SCAN", "starting_structure": "a calculated one from the Open Quantum Materials Database"}, "values": {"sites": {"Mg1": {"Vzz_1e21_V_per_m2": -0.48, "asymmetry": 0.0, "isotope": "25Mg", "quadrupole_coupling_size_MHz": 2.32, "highest_NQR_line_MHz": 0.697}, "Mg2": {"Vzz_1e21_V_per_m2": -0.52, "asymmetry": 0.0, "isotope": "25Mg", "quadrupole_coupling_size_MHz": 2.49, "highest_NQR_line_MHz": 0.747}, "Rh1": {"Vzz_1e21_V_per_m2": -11.4, "asymmetry": 0.0}, "Rh2": {"Vzz_1e21_V_per_m2": null}, "Al": {"Vzz_1e21_V_per_m2": 3.97, "asymmetry": 0.0, "Vzz_axis": "along c", "isotope": "27Al", "quadrupole_coupling_size_MHz": 14.1, "highest_NQR_line_MHz": 4.23}, "Si": {"Vzz_1e21_V_per_m2": 6.21, "asymmetry": 0.0}}}, "ground_state": {"method": "r²SCAN", "program": "dft", "energy_above_hull_meV_per_atom": 46, "magnetic_order": "none"}, "notes_on_the_results": {"notes": ["In 10²¹ V/m², Vzz comes out as −2.42 (asymmetry 0.00) at Rh2. That isn't given as a value, since it changes much with the k-points.", "By Löwdin's projections, Al's p orbital along the axis of Vzz holds 0.93 electrons, and the two across it 0.93 each on average. These counts move charge from anions to cations, so they compare only between sites with like neighbours, and to about 0.03 electron. In our tests an imbalance of under 0.2 electron followed the gradient poorly.", "At Mg1, Mg2, Rh1 and Si, a coarser mesh of k-points may change the gradient by up to a quarter, or by 0.04 × 10²¹ V/m² where it is small."]}, "run_times": {"this_property": ["r²SCAN single point with electric field gradients (8 atoms, 3,267 k-points): 13 s on 16 vCPUs (AMD EPYC).", "r²SCAN single point with electric field gradients (8 atoms, 1,575 k-points): 22 s on 4 vCPUs (AMD EPYC).", "r²SCAN single point (8 atoms, 864 k-points): 25 s on 4 vCPUs (AMD EPYC).", "Together these used 6.6 vCPU-minutes."]}}